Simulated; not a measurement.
{"material": "amorphous SiO₂/largely crystalline HfO₂ with an oxide layer of 50% Al and 50% Sc", "family": "dipole layers between amorphous silica and largely crystalline hafnia", "design": {"dopant": "Sc", "codopant": "Al", "share": 50}, "added_cations_1e14_per_cm2": {"Al": 3.63, "Sc": 3.63}, "method": "Learned potentials made this structure. NEP89 quenched the two films, and PET-MAD relaxed them, and then, with every mass set to 25 u, melted the middle of the stack at 5000 K, held it at 3200 K for 4.5 ps, cooled it to 1400 K in 9 ps and then to 100 K, and relaxed it. r²SCAN at 500 eV (PAW, Γ point, dipole correction) then relaxed it for up to 12 steps, towards 0.12 eV/Å. Atoms tagged 0 stayed where the potentials put them, and those tagged 2 moved as one body. The undoped stacks' and crystalline oxides' values were calculated beforehand in the DFT code, with the same PAW files. A threshold shift is the vacuum step of a blank, which is the same stack with a layer of HfO₂, less this stack's.", "check_against_measurements": "This method missed its check: for six elements, differences between mean shifts were 0.32 V off, where 0.25 was allowed and predicting no change gives 0.44. That supports a large change's direction, and not its size. The other quantities are unchecked. Measured with Al alone, in other stacks: +40 mV for each 10¹⁴/cm² (Suarez-Segovia et al., IEEE Electron Device Letters), and +0.12 V for 0.56 nm of its oxide (Zheng et al., IEEE Transactions on Electron Devices, 2022). Measured with Sc alone, in other stacks: −0.05 V for a whole film of its oxide, with fixed charge taken out (Adachi et al., ECS Transactions 11(4), 157, 2007).", "limits": "There is no silicon channel, gate metal or fixed charge, and the layer was put at the interface by hand. The potentials have no explicit long-range electrostatics. PET-MAD's energies favour large dipoles more than r²SCAN's do, so it probably exaggerates differences between layers. The slab's free faces can set its gap. The melt's height is fixed by an assumed volume for each oxide, which the added thickness mostly repeats.", "note": "This is one small glass. Its step scatters from glass to glass by 0.6 to 1.2 V, depending on the layer, so only the mean of many is a prediction. A state's shares are as the DFT code divides it among the atoms, and another division would give other shares.", "zero_of_the_shifts": "The blank only adds HfO₂ to HfO₂, which should shift nothing, yet its vacuum step lies 0.26 ± 0.05 V from that of the stack with no layer, for an unknown cause. So the zero of these shifts is unsure by about that much, and those from the blank were mostly more negative than the measured ones. This layer's mean shift is negative from the blank and positive from the stack with no layer, so the calculation doesn't show which way it moves a threshold.", "threshold_shift_of_all_cells_V": {"mean": -0.108, "standard_error": 0.071, "cells": 127, "mean_from_the_stack_with_no_layer": 0.156}, "r2SCAN": {"vacuum_step_hafnia_less_silica_eV": -0.143, "slab_gap_eV": 4.389, "highest_filled_state_shares": {"O": 0.94, "Si": 0.0, "Hf": 0.03, "Al": 0.0, "Sc": 0.02}, "lowest_empty_state_shares": {"O": 0.7, "Si": 0.28, "Hf": 0.0, "Al": 0.0, "Sc": 0.01}, "threshold_shift_V": -1.196, "largest_force_left_eV_per_angstrom": 0.059, "dopants": {"Al": {"effective_coordination_number": 4.15, "oxygen_bond_angstrom": 1.78, "share_of_its_oxygens_on_Si": 0.4, "share_of_its_oxygens_on_Hf": 0.4}, "Sc": {"effective_coordination_number": 4.41, "oxygen_bond_angstrom": 2.043, "share_of_its_oxygens_on_Si": 0.31, "share_of_its_oxygens_on_Hf": 0.5}}, "Si_O_Si_bridges": 42, "oxygens_on_one_Si": 11, "O_O_bonds": 0}, "structure_from_the_learned_potentials": {"cell_angstrom": [10.5, 10.5, 29.0], "elements": "O Si O O O O Si O O O Si O O O Si O O Si O Si O Si O O O Si O Si Si O Si Si O O O O Si O O O O O Si O O O O O Si Si Si Si O O O O O O O O Si O O Si Si Si O O Si O Si O Hf O O O Hf Hf Hf O O O Hf Hf O O O Hf Hf O O Hf O O O O Hf O O Hf Hf Hf O O O O O O Hf O Hf O O O O O Hf O Hf Hf O Hf O Hf O O O O O O Hf O Hf O O O O O Hf Hf O O O O Al O O Sc Sc O O Sc O O Al O O O Al O Al Sc O O", "tags": "10101111011001011011101010001011110111000010000100101010010000010110110022222221112212211212111112211222112221112121212121212121221122121211121111111111111111111111", "positions_angstrom": [[7.762, 3.094, 14.129], [9.276, 6.598, 8.96], [1.315, 10.103, 10.387], [2.996, 5.014, 5.243], [8.524, 3.361, 10.066], [7.888, 8.907, 12.623], [0.293, 5.076, 13.165], [10.145, 10.43, 12.467], [1.563, 6.036, 6.974], [8.74, 6.067, 10.382], [0.136, 0.519, 11.073], [9.256, 2.443, 7.527], [2.486, 1.594, 8.967], [8.045, 0.588, 13.978], [8.118, 1.306, 7.416], [9.397, 0.757, 10.082], [4.457, 4.897, 12.37], [5.619, 5.34, 8.514], [3.585, 0.578, 11.457], [2.821, 0.143, 10.16], [9.822, 4.34, 12.066], [3.418, 9.474, 7.497], [5.628, 1.688, 13.372], [8.483, 7.932, 8.441], [5.299, 9.084, 13.54], [4.455, 5.193, 5.946], [5.246, 6.572, 5.583], [1.819, 4.564, 6.31], [7.211, 1.816, 13.307], [4.248, 5.209, 7.604], [4.313, 9.288, 14.817], [1.596, 2.864, 9.898], [3.113, 2.787, 13.062], [1.817, 5.064, 12.613], [0.328, 7.123, 8.906], [6.042, 7.027, 12.176], [8.953, 9.856, 13.478], [2.738, 3.766, 10.564], [0.644, 3.569, 8.814], [4.739, 2.2, 7.66], [10.146, 8.079, 6.532], [4.772, 8.794, 6.921], [6.593, 8.136, 13.236], [6.522, 4.073, 7.995], [7.016, 1.912, 6.382], [3.622, 9.763, 9.1], [6.17, 6.789, 8.041], [7.496, 1.666, 11.664], [5.922, 2.996, 6.904], [5.887, 7.631, 6.668], [8.12, 1.776, 10.199], [8.675, 8.676, 7.016], [5.123, 9.483, 16.198], [8.685, 10.321, 7.065], [0.896, 1.995, 11.056], [0.257, 4.085, 6.207], [2.465, 3.141, 6.831], [7.106, 7.529, 14.648], [2.119, 8.528, 7.35], [7.323, 1.287, 8.831], [10.026, 3.853, 7.66], [3.101, 0.407, 6.764], [5.366, 3.873, 5.644], [5.762, 5.534, 11.654], [0.922, 7.451, 7.413], [8.558, 4.613, 11.119], [7.124, 4.684, 11.875], [9.201, 5.213, 8.061], [3.037, 4.112, 12.182], [5.392, 5.424, 10.076], [3.167, 1.871, 7.512], [7.318, 8.254, 6.178], [9.638, 2.388, 22.228], [8.283, 9.392, 23.688], [3.032, 5.887, 23.698], [8.282, 5.887, 23.69], [9.651, 5.886, 22.221], [6.981, 4.135, 23.327], [9.65, 9.389, 22.219], [6.536, 4.093, 18.156], [5.194, 2.308, 16.356], [3.895, 0.635, 17.906], [1.736, 7.637, 23.328], [6.988, 7.638, 23.319], [0.448, 6.403, 16.325], [8.224, 0.652, 21.738], [5.833, 2.39, 23.756], [0.052, 2.296, 18.334], [8.008, 7.588, 19.596], [2.974, 4.13, 21.747], [9.362, 5.899, 20.068], [1.728, 0.64, 23.335], [5.343, 5.723, 16.279], [6.652, 7.473, 17.738], [2.589, 5.098, 15.679], [9.614, 9.088, 14.708], [5.369, 9.343, 18.2], [0.58, 2.388, 23.757], [5.503, 4.135, 21.943], [5.446, 2.363, 18.426], [2.649, 4.149, 19.569], [4.398, 5.888, 22.225], [0.255, 4.135, 21.945], [5.843, 5.893, 23.748], [6.835, 9.228, 19.697], [6.88, 2.355, 19.915], [2.987, 7.64, 21.744], [5.502, 0.642, 21.943], [4.386, 2.389, 22.234], [1.567, 5.932, 19.647], [2.684, 0.657, 19.599], [4.076, 5.862, 20.086], [5.844, 9.386, 23.749], [9.365, 2.402, 20.057], [5.513, 7.639, 21.931], [1.586, 2.421, 19.789], [6.981, 0.64, 23.326], [6.45, 0.596, 18.174], [4.398, 9.389, 22.227], [0.128, 9.432, 18.546], [3.024, 2.391, 23.716], [2.728, 7.691, 19.624], [8.225, 4.129, 21.739], [7.971, 4.123, 19.647], [0.591, 5.891, 23.752], [4.119, 9.41, 19.927], [3.032, 9.391, 23.699], [4.109, 2.353, 20.022], [0.254, 0.642, 21.944], [2.973, 0.651, 21.748], [5.346, 5.818, 18.438], [1.299, 4.129, 17.884], [1.73, 4.135, 23.334], [8.275, 2.39, 23.707], [9.402, 7.713, 18.131], [0.265, 7.638, 21.935], [6.825, 5.928, 19.849], [8.238, 7.64, 21.734], [7.916, 0.579, 19.637], [0.032, 5.878, 18.257], [9.346, 9.37, 20.133], [0.59, 9.385, 23.75], [3.15, 8.205, 14.962], [4.026, 7.495, 18.04], [6.822, 6.622, 16.098], [1.556, 9.419, 20.015], [2.671, 2.553, 15.949], [9.538, 7.163, 15.089], [4.248, 4.056, 15.919], [1.268, 0.586, 18.095], [3.642, 0.324, 14.581], [8.892, 3.764, 15.557], [4.021, 4.163, 18.062], [10.383, 2.641, 16.357], [3.782, 1.238, 16.183], [8.295, 5.674, 15.95], [1.499, 7.953, 17.975], [0.206, 4.196, 14.54], [1.355, 3.736, 15.958], [9.279, 4.198, 18.114], [4.008, 1.295, 13.032], [2.442, 6.996, 16.291], [9.284, 0.563, 18.178], [10.238, 6.543, 13.411]]}, "structure_after_r2SCAN": {"cell_angstrom": [10.5, 10.5, 29.0], "elements": "O Si O O O O Si O O O Si O O O Si O O Si O Si O Si O O O Si O Si Si O Si Si O O O O Si O O O O O Si O O O O O Si Si Si Si O O O O O O O O Si O O Si Si Si O O Si O Si O Hf O O O Hf Hf Hf O O O Hf Hf O O O Hf Hf O O Hf O O O O Hf O O Hf Hf Hf O O O O O O Hf O Hf O O O O O Hf O Hf Hf O Hf O Hf O O O O O O Hf O Hf O O O O O Hf Hf O O O O Al O O Sc Sc O O Sc O O Al O O O Al O Al Sc O O", "tags": "10101111011001011011101010001011110111000010000100101010010000010110110022222221112212211212111112211222112221112121212121212121221122121211121111111111111111111111", "positions_angstrom": [[7.616, 3.11, 14.025], [9.276, 6.598, 8.96], [1.283, 10.115, 10.357], [2.996, 5.014, 5.243], [8.448, 3.376, 10.007], [7.874, 8.986, 12.523], [0.227, 5.072, 13.05], [10.119, 10.488, 12.457], [1.563, 6.036, 6.974], [8.682, 6.08, 10.354], [0.13, 0.55, 11.065], [9.256, 2.443, 7.527], [2.486, 1.594, 8.967], [8.003, 0.601, 13.975], [8.118, 1.306, 7.416], [9.422, 0.816, 10.044], [4.425, 5.017, 12.364], [5.619, 5.34, 8.514], [3.545, 0.658, 11.376], [2.783, 0.157, 10.117], [9.831, 4.305, 11.912], [3.418, 9.474, 7.497], [5.575, 1.606, 13.265], [8.483, 7.932, 8.441], [5.219, 9.061, 13.28], [4.455, 5.193, 5.946], [5.246, 6.572, 5.583], [1.819, 4.564, 6.31], [7.147, 1.783, 13.258], [4.248, 5.209, 7.604], [4.174, 9.163, 14.526], [1.602, 2.883, 9.907], [3.179, 2.884, 13.062], [1.767, 5.108, 12.523], [0.328, 7.123, 8.906], [6.096, 7.078, 11.95], [8.923, 9.887, 13.45], [2.759, 3.785, 10.542], [0.644, 3.569, 8.814], [4.739, 2.2, 7.66], [10.146, 8.079, 6.532], [4.772, 8.794, 6.921], [6.568, 8.179, 13.051], [6.522, 4.073, 7.995], [7.016, 1.912, 6.382], [3.622, 9.763, 9.1], [6.17, 6.789, 8.041], [7.495, 1.643, 11.635], [5.922, 2.996, 6.904], [5.887, 7.631, 6.668], [8.112, 1.788, 10.184], [8.675, 8.676, 7.016], [4.97, 9.3, 15.91], [8.685, 10.321, 7.065], [0.916, 2.011, 11.064], [0.257, 4.085, 6.207], [2.465, 3.141, 6.831], [7.02, 7.508, 14.449], [2.119, 8.528, 7.35], [7.323, 1.287, 8.831], [10.026, 3.853, 7.66], [3.101, 0.407, 6.764], [5.366, 3.873, 5.644], [5.754, 5.556, 11.611], [0.922, 7.451, 7.413], [8.51, 4.614, 11.07], [7.094, 4.684, 11.856], [9.201, 5.213, 8.061], [3.029, 4.191, 12.153], [5.348, 5.363, 10.057], [3.167, 1.871, 7.512], [7.318, 8.254, 6.178], [9.414, 2.204, 21.893], [8.059, 9.208, 23.353], [2.808, 5.704, 23.363], [8.058, 5.704, 23.354], [9.427, 5.703, 21.886], [6.757, 3.952, 22.992], [9.426, 9.206, 21.884], [6.366, 3.911, 17.822], [5.006, 2.122, 16.069], [3.698, 0.422, 17.615], [1.512, 7.454, 22.993], [6.764, 7.455, 22.984], [0.335, 6.249, 16.064], [8.0, 0.468, 21.403], [5.609, 2.206, 23.421], [-0.127, 2.088, 18.017], [7.811, 7.418, 19.259], [2.75, 3.947, 21.412], [9.156, 5.709, 19.717], [1.504, 0.456, 23.0], [5.214, 5.544, 15.939], [6.459, 7.316, 17.45], [2.472, 4.943, 15.42], [9.563, 9.073, 14.656], [5.176, 9.178, 17.907], [0.356, 2.204, 23.422], [5.279, 3.952, 21.608], [5.256, 2.205, 18.127], [2.47, 3.981, 19.24], [4.174, 5.705, 21.89], [0.031, 3.952, 21.61], [5.619, 5.71, 23.413], [6.63, 9.05, 19.391], [6.681, 2.186, 19.602], [2.763, 7.457, 21.408], [5.278, 0.458, 21.608], [4.162, 2.206, 21.899], [1.369, 5.788, 19.304], [2.469, 0.476, 19.291], [3.872, 5.682, 19.75], [5.62, 9.203, 23.414], [9.163, 2.243, 19.72], [5.289, 7.456, 21.596], [1.391, 2.25, 19.46], [6.757, 0.457, 22.992], [6.248, 0.424, 17.872], [4.174, 9.206, 21.892], [-0.064, 9.262, 18.207], [2.8, 2.207, 23.381], [2.524, 7.534, 19.288], [8.001, 3.946, 21.404], [7.779, 3.942, 19.312], [0.367, 5.708, 23.417], [3.908, 9.216, 19.608], [2.808, 9.208, 23.364], [3.9, 2.172, 19.699], [0.03, 0.459, 21.609], [2.749, 0.468, 21.414], [5.156, 5.63, 18.114], [1.118, 3.972, 17.584], [1.506, 3.952, 22.999], [8.051, 2.206, 23.372], [9.225, 7.542, 17.784], [0.041, 7.455, 21.6], [6.626, 5.749, 19.522], [8.014, 7.457, 21.399], [7.713, 0.4, 19.309], [-0.159, 5.686, 17.944], [9.133, 9.185, 19.79], [0.366, 9.202, 23.416], [3.038, 8.047, 14.605], [3.828, 7.284, 17.693], [6.658, 6.504, 15.818], [1.33, 9.246, 19.71], [2.502, 2.388, 15.706], [9.396, 7.125, 14.964], [4.11, 3.871, 15.533], [1.084, 0.407, 17.767], [3.489, 0.201, 14.34], [8.791, 3.708, 15.442], [3.854, 3.98, 17.743], [10.258, 2.454, 16.056], [3.581, 1.073, 15.948], [8.167, 5.627, 15.735], [1.367, 7.881, 17.617], [0.098, 4.13, 14.363], [1.226, 3.584, 15.717], [9.074, 4.008, 17.734], [3.945, 1.308, 12.952], [2.342, 6.858, 16.003], [9.086, 0.395, 17.855], [10.108, 6.516, 13.266]]}, "run_times": ["melt and quench of 2 cells with the learned potential PET-MAD, 64 runs (164 atoms): 2,060 to 5,225 s each on 4 vCPUs (AMD EPYC, Intel Xeon).", "r²SCAN relaxation, 128 runs (164 atoms): 98 to 963 s each on 16 vCPUs (AMD EPYC, Intel Xeon).", "HSE06 single point, 4 runs (164 atoms): 377 to 1,376 s each on 16 vCPUs (AMD EPYC, Intel Xeon)."]}